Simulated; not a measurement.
{"material": "LuPdAl", "structure_type": "space group P-62m", "space_group": "P-62m (189)", "method": "Plane-wave PAW DFT, on a perfect, fully ordered crystal. r²SCAN, PBEsol and RPBE each relaxed it at 0 K within its space group, and searched its primitive cell for a lower electronic or magnetic state. Each keeps its own lattice. The main method is r²SCAN, whose lattice and moments any further method takes, with no such search. Spin–orbit coupling is left out unless it's named. The linearised Boltzmann equation was solved with harmonic phonons and their couplings from density-functional perturbation theory. It leaves out thermal expansion, anharmonicity, defects, and scattering by other electrons or by spins. A mean resistivity is that of the mean conductivity. A mean free path is the Fermi surface's ρλ over the resistivity, unless it's weighted by the current.", "lab_check": "This method missed its lab check. At room temperature the main method differed from the measured phonon-limited resistivities of 10 compounds by a factor of 1.6 on average (7 too low). Studies of one compound can differ by 70%. It differed from 16 less certain values, most of which include defects' resistance, by a factor of 1.9 on average (15 too low).", "conventional_cell_by_method": {"r²SCAN": {"a_A": 7.094, "c_A": 3.9037}, "PBEsol": {"a_A": 7.0509, "c_A": 3.8782}, "RPBE": {"a_A": 7.1787, "c_A": 3.9987}}, "primitive_cell_in_r²SCAN": {"vectors_A": [[7.094, 0.0, 0.0], [-3.547, 6.1436, 0.0], [0.0, 0.0, 3.9037]], "fractional_sites": [["Lu", 0.4143, 0.0, 0.0], ["Lu", 0.0, 0.4143, 0.0], ["Lu", 0.5857, 0.5857, 0.0], ["Pd", 0.0, 0.0, 0.0], ["Pd", 0.3333, 0.6667, 0.5], ["Pd", 0.6667, 0.3333, 0.5], ["Al", 0.7576, 0.0, 0.5], ["Al", 0.0, 0.7576, 0.5], ["Al", 0.2424, 0.2424, 0.5]]}, "doubts": ["Some of these results are doubtful; see the notes after them."], "by_method": {"PBEsol": {"resistivity_uohm_cm": {"295 K": {"along a": 38.3, "along c": 16.8, "mean": 26.8}, "373 K": {"along a": 49.7, "along c": 21.7, "mean": 34.7}, "673 K": {"along a": 95.6, "along c": 40.3, "mean": 65.6}}, "at_295_K": {"mean_free_path_nm": {"along a": 4.85, "along c": 4.65}, "current_weighted_mean_free_path_nm": {"along a": 5.27, "along c": 5.27}}, "on_the_0_K_Fermi_surface": {"electron_phonon_coupling": 0.413, "transport_coupling": {"along a": 0.44, "along c": 0.525}, "log_mean_phonon_meV": 11.6, "squared_plasma_energy_eV2": {"along a": 13.5, "along c": 33.0}}}, "RPBE": {"resistivity_uohm_cm": {"295 K": {"along a": 38.3, "along c": 18.8, "mean": 28.5}, "373 K": {"along a": 49.3, "along c": 23.8, "mean": 36.3}, "673 K": {"along a": 93.4, "along c": 42.7, "mean": 66.9}}, "at_295_K": {"mean_free_path_nm": {"along a": 4.98, "along c": 4.22}, "current_weighted_mean_free_path_nm": {"along a": 5.38, "along c": 4.97}}, "on_the_0_K_Fermi_surface": {"electron_phonon_coupling": 0.442, "transport_coupling": {"along a": 0.457, "along c": 0.651}, "log_mean_phonon_meV": 10.3, "squared_plasma_energy_eV2": {"along a": 14.0, "along c": 31.7}}}, "r²SCAN": {"resistivity_uohm_cm": {"673 K": {"along a": 89.3, "along c": 42.4, "mean": 65.3}}}, "r²SCAN with spin–orbit coupling": {"resistivity_uohm_cm": {"673 K": {"along a": 93.6, "along c": 43.7, "mean": 67.8}}}}, "no_result_at_295_K": {"r²SCAN": "Its harmonic phonons have imaginary modes, of up to 1.6i meV, beside which the resistivity has no converged value. With any such modes left out, the bulk's mean came to 28.2 µΩ cm at 295 K, which may be far off.", "r²SCAN with spin–orbit coupling": "Its harmonic phonons have imaginary modes, of up to 1.6i meV, beside which the resistivity has no converged value. With any such modes left out, the bulk's mean came to 29.3 µΩ cm at 295 K, which may be far off."}, "no_result_at_373_K": {"r²SCAN": "Its harmonic phonons have imaginary modes, of up to 1.2i meV, beside which the resistivity has no converged value. With any such modes left out, the bulk's mean came to 37.1 µΩ cm at 373 K, which may be far off.", "r²SCAN with spin–orbit coupling": "Its harmonic phonons have imaginary modes, of up to 1.1i meV, beside which the resistivity has no converged value. With any such modes left out, the bulk's mean came to 38.5 µΩ cm at 373 K, which may be far off."}, "mean_resistivity_at_295_K": {"range_across_methods_as_percent_of_their_mean": 5.9, "over_copper's_in_the_same_functional": {"PBEsol": 16.5, "RPBE": 15.3}}, "notes_on_the_results": {"doubts": ["In r²SCAN, RPBE and r²SCAN with spin–orbit coupling the program warned that its phonons hadn't converged with their meshes.", "Its lattice has imaginary harmonic phonons at 295 K in r²SCAN and r²SCAN with spin–orbit coupling, of up to 1.6i meV. Whether the real crystal keeps this structure wasn't calculated."]}, "run_times": ["r²SCAN relaxation of the crystal, with a search for lower electronic states, in the DFT code (9 atoms): 427 s on 32 vCPUs (Intel Xeon).", "PBEsol relaxation of the crystal, with a search for lower electronic states, in the DFT code (9 atoms): 113 s on 32 vCPUs (AMD EPYC 9755).", "RPBE relaxation of the crystal, with a search for lower electronic states, in the DFT code (9 atoms): 75 s on 32 vCPUs (AMD EPYC).", "r²SCAN phonons and phonon-limited resistivity, in the DFT code, 3 runs (9 atoms): 177 to 947 s each on one H100.", "PBEsol phonons and phonon-limited resistivity, in the DFT code, 2 runs (9 atoms): 94 to 150 s each on one H100.", "RPBE phonons and phonon-limited resistivity, in the DFT code, 2 runs (9 atoms): 122 to 174 s each on one H100.", "r²SCAN with spin–orbit coupling phonons and phonon-limited resistivity, in the DFT code (9 atoms): 1,027 s on one H100.", "r²SCAN with spin–orbit coupling phonons and phonon-limited resistivity, in the DFT code (9 atoms): 31,681 s on 32 vCPUs (Intel Xeon)."]}